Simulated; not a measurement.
{"formula": "Ga3AsTeSe2", "space_group": "Cm", "property": "electronic permittivity and Born charges", "method": {"name": "HSE06 perturbation theory, with the ions held, on the structure from r²SCAN+rVV10", "program": "dft", "known_error": "In our tests of HSE06 on 19 crystals without moments, the electronic permittivity was typically 2% from the measured one, and at worst 35% too low."}, "notes": ["The structure's stability wasn't tested in HSE06.", "The values leave out spin–orbit coupling."], "caution": "Some of these results are doubtful; see the notes after them.", "values": {"electronic_permittivity": null, "refractive_index": null, "principal_refractive_indices": null, "birefringence": null, "reflectance_below_the_gap": null, "electronic_polarisability_Å3_per_formula_unit": null, "electronic_permittivity_tensor": null, "born_charges_e": null}, "structure": {"cell": {"a": 13.237, "b": 3.976, "c": 6.844, "beta": 98.49}, "sites": [["Ga", "2a", 0, 0, 0], ["Ga", "2a", 0.2351, 0, 0.7787], ["Ga", "2a", 0.4878, 0, 0.5057], ["As", "2a", 0.4241, 0, 0.8233], ["Te", "2a", 0.6863, 0, 0.53], ["Se", "2a", 0.1786, 0, 0.0853], ["Se", "2a", 0.9208, 0, 0.3093]], "relaxed_in": "r²SCAN+rVV10", "starting_structure": "a calculated one, made by putting other elements into a structure from the Materials Project or the Crystallography Open Database and relaxing it with the learned potential PET-OMat"}, "ground_state": {"method": "r²SCAN+rVV10", "program": "dft", "energy_above_hull_meV_per_atom": 27, "magnetic_order": "none"}, "notes_on_the_results": {"notes": ["The numbers that follow are only as calculated, and are too unsure to count as results. The response to a field didn't converge with the k-points of our usual mesh, and no finer one was run.", "Electronic permittivity ε∞, with the ions held: 8.07 along b, and from 7.69 to 8.12 in the plane of a and c, with a mean of 7.96. Well below the gap and above the vibrations, the mean gives a refractive index of 2.821, and the birefringence is 0.076.", "Born charges in e, as means over directions, with their range over an element's sites: Ga +2.46 to +2.48, As −1.89, Te −1.47, Se −2.21 to −1.84.", "Where the gap without exact exchange is narrow or closed, as it is here, HSE06's electronic permittivity can be far off.", "The remaining notes are on the crystal's structure and ground state.", "In r²SCAN+rVV10, a gap as narrow as this crystal's is often half the real one, or less."]}, "run_times": {"this_property": ["HSE06 single point (7 atoms, 48 k-points): 11 s on 16 vCPUs (AMD EPYC).", "HSE06 DFPT permittivity and Born charges with their ground state (7 atoms, 48 k-points): 6.5 min on 16 vCPUs (AMD EPYC).", "Together these used 1.8 vCPU-hours."]}}